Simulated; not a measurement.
{"formula": "K2HgSnSe4", "space_group": "I-42m", "property": "lattice thermal conductivity", "of": {"temperature_K": 600}, "method": {"name": "the phonons' Boltzmann equation with three-phonon, four-phonon and isotope scattering, and wave-like tunnelling between branches, on forces from r²SCAN+rVV10", "program": "The DFT code, phono3py 4.13 and FourPhonon 1.3, with our own scripts for the force constants", "known_error": "In our tests near 300 K, some in PBEsol, crystals that were too anharmonic for this method or had imaginary modes came out at 0.3 to 4 times the measured value."}, "notes": ["Wavevectors q are in the reciprocal axes of the conventional cell.", "The values leave out spin–orbit coupling.", "The remaining notes are on the crystal's structure and ground state.", "The gap in r²SCAN+rVV10 is typically 20 to 30% too narrow, by our tests."], "caution": "Some of these results are doubtful; see the notes after them.", "structure": {"cell": {"a": 8.007, "c": 6.994}, "sites": [["K", "4c", 0, 0.5, 0], ["Hg", "2a", 0, 0, 0], ["Sn", "2b", 0, 0, 0.5], ["Se", "8i", 0.1743, 0.1743, 0.2685]], "relaxed_in": "r²SCAN+rVV10", "starting_structure": "a measured one from the Crystallography Open Database"}, "values": {"conductivity_W_per_m_K": null}, "ground_state": {"method": "r²SCAN+rVV10", "program": "dft", "energy_above_hull_meV_per_atom": 0, "magnetic_order": "none"}, "notes_on_the_results": {"notes": ["The conductivity isn't settled, since in displacements as large as thermal motion's at 600 K the cubic forces are 32.3% of the harmonic ones, and we trust force constants of the lattice at rest only up to 30%. The fitted force constants give no imaginary phonon.", "Its phonons' widths are on average 12.6% of their frequencies, where we trust this perturbation theory only up to 8%. The solution itself came to 0.44 W/(m K), as a mean over directions. That and the figures below may be far off, and count as no values. In our tests, crystals that were too anharmonic mostly came out at 0.4 to 0.9 times their measured conductivities, but CuI at 4 times. The force constants were fitted to the forces in 140 randomly displaced supercells, with Born charges found by perturbation theory with r²SCAN.", "By direction, the solution came to 0.32 W/(m K) in the plane of a and b, and 0.67 along c.", "The heat capacity is 1.47 MJ/(m³ K). In displacements as large as classical thermal motion's, the cubic forces are 32% of the harmonic ones. The strongest bonds set that figure, which says little of a loosely held atom. Over all the modes, most of which carry little heat, the phonons' widths are on average 12.6% of their frequencies. Four-phonon collisions make 24% of the scattering of those that carry the heat.", "Half of the heat is carried by phonons below 26 cm⁻¹, and nine tenths below 91, in a spectrum that reaches 252 and whose widest gap runs from 193 to 224. Half is carried by free paths of over 4.8 nm, in modes that hold 0.89% of the heat capacity. Half is carried by phonons that are faster than 1.5 km/s, and half by those that live longer than 2.9 ps. These medians follow whichever modes still carry the heat, so more scattering can raise them. Those figures are of the mean over directions. In the worst one, half of the heat is carried by modes that hold 0.18% of the heat capacity, and the carriers' velocities have a median component that way of 1.0 km/s, and their lifetimes a median of 8.0 ps. In the best, those are 1.1%, 1.4 km/s and 2.0 ps.", "By frequency, in steps of 20 cm⁻¹ from zero, the shares of the heat are 35, 26, 19, 7, 5, 3 and 3%, with 2% above 140. By branch, counted from the lowest at each wavevector, the first 6 carry 14, 23, 31, 5, 11 and 1%, and the other 18 together 15%.", "These are the 8 modes with the largest shares of the heat on this mesh of 1,458 wavevectors, each with its number of equivalent wavevectors, its frequency, speed and lifetime, and their joint share: branch 2 at q = (1/9, 0, 0), ×4, 8 cm⁻¹, 1.6 km/s, 64 ps, 4.5%; branch 3 at q = (0, 0, 1/9), ×2, 19 cm⁻¹, 3.6 km/s, 19 ps, 4.3%; branch 3 at q = (1/9, 0, 1/9), ×8, 21 cm⁻¹, 3.1 km/s, 8.0 ps, 4.2%; branch 3 at q = (1/9, 0, 0), ×4, 13 cm⁻¹, 2.7 km/s, 18 ps, 3.8%; branch 2 at q = (1/9, 0, 1/9), ×8, 13 cm⁻¹, 1.9 km/s, 15 ps, 3.1%; branch 1 at q = (1/9, 0, 0), ×4, 7 cm⁻¹, 1.4 km/s, 43 ps, 2.5%; branch 1 at q = (1/9, 0, 1/9), ×8, 11 cm⁻¹, 1.4 km/s, 20 ps, 2.2%; branch 2 at q = (1/9, 1/9, 1/9), ×8, 16 cm⁻¹, 1.8 km/s, 14 ps, 2.1%. The modes nearest Γ also stand for the longer waves that the mesh misses, so their shares, and those of the lowest frequencies, depend on the mesh. The four-phonon rates are sampled at random, so the lifetime and share of a mode that is scattered mostly that way can be far off.", "It would be 24% higher without four-phonon scattering, the same with one isotope of each element, and the same by relaxation times. Tunnelling between modes gives 31% of it, or 0.13 W/(m K), which is left out of the shares of the heat above. Our own correction for the longest sound waves, which phono3py's mesh samples poorly, gives 9% of the conductivity. In grains of 100 nm, whose walls scatter every phonon, it is 0.39 W/(m K), or 89% as much. That includes 0.13 W/(m K) of tunnelling, which was calculated again with the walls' scattering added to the modes' widths. Of the heat in those grains, tunnelling aside, half is carried below 37 cm⁻¹ and nine tenths below 100, and the lowest three branches carry 63%. With tunnelling, the conductivity within such a grain is 0.28 W/(m K) along a, 0.28 along b and 0.62 along c. Tunnelling isn't calculated again for the mean values without four-phonon scattering and with one isotope of each element, but is held at 0.13 W/(m K).", "By the fitted force constants, the lowest optical mode at Γ is 36 cm⁻¹, moving the atoms mostly perpendicular to c, with 61% of its kinetic energy on Hg, 20% on Se and 15% on Sn; and the lowest mode of the waves that double the cell, at q = (1/2, 0, 1/2), is 29 cm⁻¹, moving the atoms mostly perpendicular to c, with 83% of its kinetic energy on Hg and 13% on Se. Under 40 cm⁻¹ the fit can be off by tens of cm⁻¹, and can hide a weak instability. A mode can be low because its atoms are heavy, so these shares needn't show which atom is held most loosely.", "At 600 K its phonons are strongly damped. Heat then also shifts their frequencies, which is left out, and can change the value by a third or more.", "A separate calculation of its harmonic spectrum, by frozen waves, found no imaginary mode at its own wavevectors."]}, "run_times": {"this_property": ["Drawing of randomly displaced supercells: 1 s on 4 vCPUs (Intel Xeon).", "r²SCAN+rVV10 single point, 128 runs: from 6 s (32 atoms, 2×2×2 k-mesh) to 24 s (40 atoms, 16 k-points) on 16 vCPUs (AMD EPYC), summing to 28 min.", "r²SCAN+rVV10 single point, 16 runs: from 19 s (24 atoms, 9 k-points) to 23 s (32 atoms, 6 k-points) on 4 vCPUs (AMD EPYC), summing to 5.6 min.", "r²SCAN DFPT permittivity and Born charges with their ground state (8 atoms, 4×4×4 k-mesh, further k-points of its own for the field's response): 21 s on 4 vCPUs (Intel Xeon 6975P-C).", "phono3py and FourPhonon, phonon Boltzmann transport with three-phonon scattering and randomly sampled four-phonon processes, after a fit of force constants to given forces (8 atoms, 1,458 three-phonon q-points): 4.4 min on 16 vCPUs (Intel Xeon).", "Together these used 9.0 vCPU-hours."]}}